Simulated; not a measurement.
{"formula": "YAl3Ge3", "space_group": "R-3", "property": "band gap", "method": {"name": "HSE06, without phonons or spin–orbit coupling", "program": "dft", "known_error": "In our tests HSE06 closed several narrow gaps, of up to 0.3 eV, and an optical one of 0.75 eV. A zero can also be false where the real crystal has a lower symmetry."}, "values": {"band_gap_eV": 0.0}, "structure": {"cell": {"a": 7.178, "c": 20.604}, "sites": [["Y", "6c", 0, 0, 0.1662], ["Al", "18f", 0.0027, 0.3339, 0.6224], ["Ge", "18f", 0.0016, 0.3314, 0.4169]], "relaxed_in": "r²SCAN", "starting_structure": "a calculated one from the Alexandria database"}, "ground_state": {"method": "r²SCAN", "program": "dft", "energy_above_hull_meV_per_atom": 0, "band_gap_eV": 0.0, "magnetic_order": "none"}, "notes_on_the_results": {"notes": ["The valence and conduction bands overlap, by at least 0.34 eV."]}, "run_times": {"this_property": ["HSE06 single point with band energies (14 atoms, 4×4×4 k-mesh, bands at 5 k-points): 77 s on 16 vCPUs (AMD EPYC)."]}}